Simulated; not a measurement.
{"formula": "Sc6P2Se3S", "space_group": "C2/m", "property": "band gap", "method": {"name": "HSE06, without phonons or spin–orbit coupling", "program": "dft", "known_error": "In our tests HSE06 closed several narrow gaps, of up to 0.3 eV, and an optical one of 0.75 eV. A zero can also be false where the real crystal has a lower symmetry."}, "notes": ["The calculation keeps the crystal's symmetry, so it could miss a gap that needs orbitals or charges to order, or atoms to pair."], "values": {"band_gap_eV": 0.0}, "structure": {"cell": {"a": 16.643, "b": 3.777, "c": 7.651, "beta": 104.27}, "sites": [["Sc", "4i", 0.1636, 0, 0.6009], ["Sc", "4i", 0.1727, 0, 0.0693], ["Sc", "4i", 0.4925, 0, 0.2609], ["P", "4i", 0.3335, 0, 0.1673], ["Se", "2a", 0, 0, 0], ["Se", "4i", 0.335, 0, 0.6658], ["S", "2c", 0, 0, 0.5]], "relaxed_in": "r²SCAN", "starting_structure": "a calculated one from the Alexandria database"}, "ground_state": {"method": "r²SCAN", "program": "dft", "energy_above_hull_meV_per_atom": 15, "band_gap_eV": 0.0, "magnetic_order": "none"}, "run_times": {"this_property": ["HSE06 single point with band energies (12 atoms, 80 k-points, bands at 10 k-points): 39 s on 16 vCPUs (AMD EPYC)."]}}